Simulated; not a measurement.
{"formula": "Ho2S3", "space_group": "Pnma", "property": "band gap", "method": {"name": "HSE06, without phonons or spin–orbit coupling", "program": "our DFT code", "known_error": "In our tests on six semiconductors with 4f electrons in the core, HSE06's gap was narrower than the measured one, mostly an edge of absorption, by 0.35 eV on average and by up to 0.6."}, "notes": ["Real 4f levels can lie within the gap, and absorb light below it.", "The remaining notes are on the crystal's structure and ground state.", "A real form can lie above another if it is made at high pressure or temperature. DFT can also misrank two forms, as r²SCAN puts rutile above anatase, and hcp Co above bcc.", "Ho is calculated as trivalent, with its 4f electrons held in the core, so their moment and levels are left out. Its PAW file is pslibrary's, regenerated with an added f projector that was set by agreement with VASP."], "caution": "The crystal's structure or ground state is in some doubt; see the notes after the results.", "structure": {"cell": {"a": 10.563, "b": 3.839, "c": 10.436}, "sites": [["Ho", "4c", 0.0103, 0.25, 0.1867], ["Ho", "4c", 0.1918, 0.25, 0.5039], ["S", "4c", 0.119, 0.25, 0.9443], ["S", "4c", 0.273, 0.25, 0.1949], ["S", "4c", 0.4539, 0.25, 0.873]], "relaxed_in": "r²SCAN", "starting_structure": "a calculated one from the Materials Project"}, "values": {"band_gap_eV": 1.35, "gap_type": "direct", "valence_top_at": "Γ", "conduction_bottom_at": "Γ", "least_direct_gap_eV": 1.35}, "measured": ["Measured on Ho2S3 (monoclinic, P21/m): band gap 2.58 eV."], "ground_state": {"method": "r²SCAN", "program": "our DFT code", "energy_above_hull_meV_per_atom": 14, "band_gap_eV": 0.91, "magnetic_order_without_4f_moments": "none"}, "notes_on_the_results": {"notes": ["The remaining notes are on the crystal's structure and ground state.", "The crystal lies 14 meV per atom above another structure of this formula, one built by analogy with a form of Tm₂S₃, in space group Ia-3."]}, "run_times": {"this_property": ["Our DFT code, HSE06 single point with band energies (20 atoms, 63 k-points, bands at 3 k-points): 4.0 min on 32 vCPUs (AMD EPYC)."]}}